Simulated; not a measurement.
{"formula": "HgInVI6", "space_group": "P312", "property": "relaxed structure and formation energy", "method": {"name": "r²SCAN+U+rVV10 (U = 1 eV on V)", "program": "our DFT code", "known_error": "On oxides and halides with a U in our tests, it missed measured formation enthalpies by 0.03 eV per atom and volumes by 2% on average. Its competing phases and elements may have used any of our builds. Put on one zero, their energies agreed within 0.13 meV per atom in nine of ten, but about one magnetic run in fifty ended in another state."}, "notes": ["A learned potential took the relaxation's first steps, and DFT finished it. No distortion of lower symmetry was looked for, except any that an order of spins or orbitals brings, so the crystal may be unstable against one.", "The values with spin–orbit coupling rest on a further run, with no atom moved and the spins started along c. All the others leave it out. In our tests on six compounds, our DFT code and VASP differed by 0.01 eV per atom on average in the coupling's effect on the formation energy.", "The hull is built from a list of measured and predicted phases of these elements, in the same method. Most of those were relaxed by a learned potential and then loosely by DFT, which in a few left the potential's cell as it was.", "The energies of the metals with a U, and of O₂, F₂ and Cl₂, each have a shift that is fitted to measured formation enthalpies.", "The states at the Fermi level are averaged over about 0.1 eV.", "Our list of phases has no other structure of this formula, so none was compared.", "r²SCAN+U+rVV10 can choose the wrong magnetic order, or give one to a crystal that really has none."], "caution": "Some of these results are doubtful; see the notes after them.", "structure": {"cell": {"a": 7.353, "c": 7.021}, "sites": [["Hg", "1a", 0, 0, 0], ["In", "1d", "1/3", "2/3", 0.5], ["V", "1f", "2/3", "1/3", 0.5], ["I", "6l", 0.3597, 0.0079, 0.2641]], "relaxed_in": "r²SCAN+U+rVV10 (U = 1 eV on V)", "before_relaxation": {"source": "a calculated one from the Alexandria database", "space_group": "P312", "cell": {"a": 7.316, "c": 9.426}, "sites": [["Hg", "1a", 0, 0, 0], ["In", "1d", "1/3", "2/3", 0.5], ["V", "1f", "2/3", "1/3", 0.5], ["I", "6l", 0.3698, 0.0199, 0.3257]]}}, "values": {"formation_energy_eV_per_atom": -0.493, "energy_above_hull_meV_per_atom": 103, "band_gap_eV": 0.0, "states_at_fermi_level_per_eV_per_atom": 0.43, "unenhanced_sommerfeld_coefficient_mJ_per_K2_per_mol_of_atoms": 1.02, "density_g_per_cm3": 5.7, "volume_Å3_per_atom": 36.53, "magnetic_order": "antiferromagnetic", "kind_of_order_is_decided_in_this_method": false, "net_moment_μB_per_formula_unit": 0.0, "formation_energy_with_spin_orbit_eV_per_atom": -0.478, "band_gap_with_spin_orbit_eV": 0.0, "states_at_fermi_level_with_spin_orbit_per_eV_per_atom": 0.43, "dimensions_of_bonding": 3, "is_polar": false, "nearest_neighbours_Å": {"V–I": 2.86, "In–I": 2.93, "Hg–I": 3.21}, "neighbours": {"Hg": "6 I at 3.21 Å [HgI₆ octahedron]", "In": "6 I at 2.93 Å [InI₆ octahedron, angles 84 to 94°]", "V": "6 I at 2.86 Å [VI₆ octahedron, angles 87 to 94°]", "I": "1 V at 2.86 Å, 1 In at 2.93 Å and 1 Hg at 3.21 Å"}, "lowest_mixture_of_other_formulas": [{"formula": "InI3", "space_group": "C2/m", "share_of_atoms": 0.444, "formation_energy_eV_per_atom": -0.614, "structure_is_by_analogy": true}, {"formula": "VI2", "space_group": "P-3m1", "share_of_atoms": 0.333, "formation_energy_eV_per_atom": -0.774, "structure_is_from": "the Materials Project"}, {"formula": "HgI", "space_group": "I4/mmm", "share_of_atoms": 0.222, "formation_energy_eV_per_atom": -0.295, "structure_is_from": "the Materials Project"}], "energy_above_that_mixture_meV_per_atom": 103}, "notes_on_the_results": {"notes": ["The crystal's relaxation moved far from the starting structure.", "Through its 6 I, Hg shares corners with 6 In and 6 V. Through its 6 I, In shares edges with 3 V, and corners with 6 Hg. Through its 6 I, V shares edges with 3 In, and corners with 6 Hg.", "The crystal's strongest bonds, judged by their lengths, formed layers before its relaxation, and now form a three-dimensional network. A bond that joins them, Hg–I, has shortened from 4.05 to 3.21 Å.", "The formation energy is relative to solid Hg, fcc In, V's fitted energy and solid I₂.", "The magnetic order is undecided, since the lowest states are too close to rank with confidence.", "In its magnetic order, a distortion strains the crystal by up to 0.2% and shifts atoms by up to 0.01 Å, which is averaged out in the structure that is given.", "Occupations of the d shells' natural orbitals, out of 1 for each spin, with U = 1 eV on V: V, majority 0.98, 0.97 × 2, 0.21, 0.20 and minority 0.14 × 2, 0.03 × 3.", "The electrons with a U may settle in several states, and this is the lowest that a search found in this cell.", "The crystal comes out as a metal with its U, which suits insulators: a U favours moments, and an order of charges or orbitals that would open a gap can be missed."]}, "run_times": {"relaxation_and_ground_state": ["The learned potential PET-OMat, first guess at the structure, which DFT may not use (9 atoms): 9 s on 4 vCPUs (Intel Xeon).", "Our DFT code, r²SCAN+U+rVV10 single point (9 atoms, 24 k-points, spin-polarised): 1.7 min on 4 vCPUs (Intel Xeon).", "Our DFT code, r²SCAN+U+rVV10 search for the lowest filling of the orbitals, 2 runs (spin-polarised, light settings): 57 s (18 atoms, 4 k-points) and 6.2 min (9 atoms, 2×2×2 k-mesh) on 4 vCPUs (Intel Xeon).", "Our DFT code, r²SCAN+U+rVV10 single point, 9 runs (9 atoms): from 44 s (24 k-points, spin-polarised) to 82 s (100 k-points, spin-polarised, light settings) on 4 vCPUs (Intel Xeon), summing to 8.6 min.", "Our DFT code, r²SCAN+U+rVV10 single point, 12 runs (spin-polarised, light settings): from 19 s (18 atoms, 12 k-points) to 94 s (18 atoms, 48 k-points) on 16 vCPUs, summing to 8.9 min.", "Our DFT code, r²SCAN+U+rVV10 relaxation, 4 runs (spin-polarised): from 85 s (9 atoms, 120 k-points, 5 steps) to 9.4 min (18 atoms, 128 k-points, 4 steps) on 16 vCPUs (Intel Xeon), summing to 15 min.", "Our DFT code, r²SCAN+U+rVV10 single point with band energies (18 atoms, 128 k-points, bands at 238 k-points, spin-polarised): 7.3 min on 16 vCPUs (Intel Xeon).", "Our DFT code, r²SCAN+U+rVV10 single point with density of states (18 atoms, 36 k-points, 288-point k-mesh for the density of states, spin-polarised): 3.8 min on 16 vCPUs (Intel Xeon).", "Our DFT code, r²SCAN+U+rVV10+SOC single point with density of states (18 atoms, 36 k-points, 288-point k-mesh for the density of states): 7.2 min on 16 vCPUs (Intel Xeon).", "Together these used 12 vCPU-hours."]}}